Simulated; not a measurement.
{"formula": "BaLaPd2In4", "space_group": "Amm2", "property": "optical response and colour of a metal", "method": {"name": "r²SCAN", "program": "dft", "known_error": "In our tests on 21 metals, its reflectance near 633 nm missed the measured one by 4 percentage points in the median, but by 19 to 28 in copper, TiN and AuAl₂, and in an earlier test by 38 in VN."}, "notes": ["The spectrum is that of independent particles, without local fields or spin–orbit coupling. The free electrons' damping isn't calculated, but taken as 0.1 eV. The transitions between bands are smeared by 0.1 eV, and their lifetimes, which would smooth peaks and dips, are left out.", "A reflectance is a flat surface's at normal incidence, and the colour is that of its mirror reflection in daylight. They and ε are means over polarisations. The film is free-standing and has that mean ε, and the sunlight is AM1.5G. The sphere is far smaller than the wavelength, and a value for a range is a mean over photon energy. The dip is the lowest clear local minimum from 390 to 750 nm, and its place is only rough.", "r²SCAN misplaces the f levels of La, so the transitions from or to them are unreliable.", "The lowest plasmon is taken as the first energy at which ε₁ rises through zero with an ε₂ under 2, or under 5 if that zero is sharp. The strongest peak of energy loss can lie far higher. Over 8 eV ε₁ often grazes zero, so the plasmon can be many eV wide, and another zero could have counted. Its energy hasn't been tested against measurement."], "structure": {"cell": {"a": 7.923, "b": 4.61, "c": 11.063}, "sites": [["Ba", "2a", 0, 0, 0], ["La", "2b", 0.5, 0, 0.124], ["Pd", "2a", 0, 0, 0.2767], ["Pd", "2b", 0.5, 0, 0.8474], ["In", "4c", 0.2026, 0, 0.7146], ["In", "4c", 0.309, 0, 0.4084]], "relaxed_in": "r²SCAN", "starting_structure": "a calculated one from the Open Quantum Materials Database"}, "values": {"unscreened_plasma_energy_of_free_electrons_eV": 3.35, "least_unscreened_plasma_energy_over_polarisations_eV": 3.15, "polarisation_of_plasmon_and_onset": "along c", "lowest_plasmon_eV": 11.6, "interband_onset_eV": null, "reflectance_percent": {"450 nm": 56, "550 nm": 55, "633 nm": 54, "650 nm": 53}, "permittivity_at_633_nm": {"ε1": 0.05, "ε2": 22}, "dip_in_reflectance": {"wavelength_nm": 700, "reflectance_percent": 53}, "interband_ε2": {"0.5 eV": 70, "0.75 eV": 34, "1 eV": 28, "1.25 eV": 27, "1.5 eV": 22, "2 eV": 22, "3 eV": 11, "5 eV": 5.6}, "colour_CIELAB": {"L*": 79, "a*": -1, "b*": -1, "C*": 1}, "sunlight_absorbed_by_an_opaque_piece_percent": 42, "daylight_through_a_10_nm_film_percent": 23, "width_of_hyperbolic_range_eV": 0.0, "absorption_of_a_small_sphere_in_water_um2_per_um3": {"400 to 700 nm": 16, "700 to 1350 nm": 6.0}, "mean_interband_ε2_from_800_to_2500_nm": 32}, "ground_state": {"method": "r²SCAN", "program": "dft", "energy_above_hull_meV_per_atom": 46, "magnetic_order": "none"}, "notes_on_the_results": {"notes": ["The free electrons' plasma energy is 3.35 eV (3.1 along a, 3.3 along b and 3.6 along c). The plasmon is given for light polarised along c, where the crystal conducts best. That polarisation's ε₁ first rises through zero at 0.89 eV, but with an ε₂ of 31 that is too damped to count as a plasmon. The lowest zero that is sharp, or has little loss, is the plasmon at 11.60 eV.", "For light polarised along c, the ε₂ of the transitions between bands is already over 1 at 0.3 eV, the lowest energy that is looked at, so no onset is given. A clear window, in which it stays under 1 just above the plasmon, is looked for only where the plasmon lies under 5 eV.", "At 633 nm, by axis, ε is 2.2 + 16i along a, 1.8 + 18i along b and −3.8 + 31i along c. Depending on the polarisation, it reflects 48% along a, 51% along b and 63% along c, a contrast of 15 points.", "The absorption of a small sphere of it in water has no strong, clear peak between 0.5 and 5 eV, but rises to 91 μm² per μm³ by 5 eV. The sphere's plasmon needs ε₁ near −3.5 and a small ε₂.", "From 1.90 eV to 2.54 eV, ε₁ is negative for one polarisation and positive for another, and that is the widest of several such stretches. But to count as hyperbolic it has to be larger in size than ε₂ in both, and no such range is 0.05 eV wide. Within that stretch it comes nearest at 2.20 eV, where ε is 2.3 + 16i along a, −0.67 + 19i along b and −9.8 + 22i along c."]}, "run_times": {"this_property": ["r²SCAN single point with independent-particle optics (8 atoms, 288 k-points, 144-point k-mesh for the optics, 140 bands, k·p interpolation between the k-points): 86 s on 4 vCPUs (AMD EPYC)."]}}